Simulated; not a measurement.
{"formula": "CsFe2Se3", "space_group": "Cmcm", "property": "Bader charges", "method": {"name": "r²SCAN+rVV10, with Bader's analysis of the density", "program": "our DFT code", "known_error": "In our tests on over 100 crystals, our DFT code's and VASP's mean charges of an element differed by 0.01 e in the median, and by about 0.3 e at most, in perchlorates, where our DFT code's match a calculation with all the electrons."}, "notes": ["Sites are numbered by element in the order of the structure's list, and are given only where an element's atoms differ by 0.05 e or more.", "A Bader charge is not an oxidation state: in a salt it's usually smaller, and in an alloy it also counts how the atoms share the space.", "Our own script averages the atoms' charges, and gives any maximum of the density on a bond between two like atoms of a non-metal or metalloid to those atoms.", "The remaining notes are on the crystal's structure and ground state.", "Without a U, the gap in r²SCAN+rVV10 of a compound with moments on an open d shell can be several times too narrow.", "r²SCAN+rVV10 can choose the wrong magnetic order, or give one to a crystal that really has none."], "structure": {"cell": {"a": 9.711, "b": 11.84, "c": 5.733}, "sites": [["Cs", "4c", 0, 0.1626, 0.25], ["Fe", "8e", 0.3615, 0, 0], ["Se", "4c", 0, 0.6225, 0.25], ["Se", "8g", 0.2295, 0.8874, 0.25]], "relaxed_in": "r²SCAN+rVV10", "starting_structure": "a calculated one from the Materials Project"}, "values": {"mean_charges_e": {"Cs": 0.81, "Fe": 0.86, "Se": -0.84}, "charges_of_unlike_sites_e": {"Se1": -0.79, "Se2": -0.87}, "mean_basin_volumes_Å3": {"Cs": 36.8, "Fe": 12.8, "Se": 34.2}}, "ground_state": {"method": "r²SCAN+rVV10", "program": "our DFT code", "energy_above_hull_meV_per_atom": 0, "magnetic_order": "antiferromagnetic"}, "run_times": {"this_property": ["Our DFT code, r²SCAN+rVV10 single point with Bader charges (24 atoms, 64 k-points, spin-polarised): 99 s on 16 vCPUs (AMD EPYC)."]}}